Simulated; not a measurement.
{"formula": "WNiRhPt", "space_group": "I-4m2", "property": "electric field gradients and quadrupole couplings", "method": {"name": "r²SCAN", "program": "our DFT code", "known_error": "In our tests on 74 crystals, 83 quadrupole couplings of various elements lay typically 10% from the measured ones, and within 25% four times in five, though small ones can be far off."}, "notes": ["The gradients are for atoms at rest. Vzz is the tensor's principal value of largest size. A coupling is the size of eQVzz/h, for the isotope's tabulated quadrupole moment Q (Stone, IAEA, INDC(NDS)-0833, 2021). The gradients are calculated with harder PAW data than usual, which can change the gradients at elements other than Pt by about a tenth.", "Spin–orbit coupling is left out, which can move the gradients at and beside W and Pt. In our tests it moved some heavy elements' by next to nothing, and Bi's in Bi₂Se₃ by over half.", "The gradient at Pt is what is left of large parts that cancel. In our repeats of gradients over 0.3 × 10²¹ V/m² that passed our other checks, our DFT code's and VASP's sizes differed by over a quarter at 3 of 36 sites of Pd and 12 of 55 of Pt.", "The gradient at Ni is less sure than the known error says. In our repeats of gradients over 0.3 × 10²¹ V/m² that passed our other checks, our DFT code's and VASP's sizes differed by over a quarter at 17 of 48 sites of Ni and 12 of 44 of Ir, against 4% of all others."], "caution": "Some of these results are doubtful; see the notes after them.", "values": {"sites": {"W": {"Vzz_1e21_V_per_m2": -3.9, "asymmetry": 0.0}, "Ni": {"Vzz_1e21_V_per_m2": -3.66, "asymmetry": 0.0, "isotope": "61Ni", "quadrupole_coupling_size_MHz": 14.4, "highest_NQR_line_MHz": 7.18}, "Rh": {"Vzz_1e21_V_per_m2": -0.49, "asymmetry": 0.0}}}, "structure": {"cell": {"a": 3.809, "c": 7.551}, "sites": [["W", "2a", 0, 0, 0], ["Ni", "2b", 0, 0, 0.5], ["Rh", "2c", 0, 0.5, 0.25], ["Pt", "2d", 0, 0.5, 0.75]], "relaxed_in": "r²SCAN", "starting_structure": "a calculated one from the Alexandria database"}, "ground_state": {"method": "r²SCAN", "program": "our DFT code", "energy_above_hull_meV_per_atom": 0, "magnetic_order": "none"}, "notes_on_the_results": {"notes": ["At Pt, a coarser mesh of k-points changes the gradient by 7%.", "By Löwdin's projections, Pt's d orbitals hold 8.82 electrons, and dxy + dx²−y² − (dxz + dyz)/2 − dz² is 0.00, with z along the axis of Vzz. These counts move charge from anions to cations, so they compare only between sites with like neighbours, and to about 0.03 electron. A positive imbalance makes Vzz more positive, but uneven p orbitals, which aren't counted, often outweigh it.", "At W, Ni and Rh, a coarser mesh of k-points may change the gradient by up to a quarter, or by 0.04 × 10²¹ V/m² where it is small."]}, "run_times": {"this_property": ["Our DFT code, r²SCAN single point with electric field gradients (4 atoms, 18,000 k-points, 800 eV cutoff): 81 s on 16 vCPUs (AMD EPYC).", "Our DFT code, r²SCAN single point with electric field gradients (4 atoms, 7,776 k-points, 800 eV cutoff): 3.0 min on 4 vCPUs (AMD EPYC).", "Our DFT code, r²SCAN single point (4 atoms, 3,888 k-points): 34 s on 4 vCPUs (AMD EPYC).", "Together these used 36 vCPU-minutes."]}}